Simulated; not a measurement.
{"formula": "AuInZrTe3", "space_group": "P2_1/m", "property": "relaxed structure and formation energy", "method": {"name": "r²SCAN+rVV10", "program": "dft", "known_error": "On compounds with a large volume per atom in our tests, it missed measured formation enthalpies by 0.06 eV per atom and volumes by 1.7% on average. Its competing phases and elements may have used one too. Put on one zero, their energies agreed within 0.13 meV per atom in nine of ten, but about one magnetic run in fifty ended in another state."}, "notes": ["A learned potential took the relaxation's first steps, and DFT finished it. No distortion of lower symmetry was looked for, except any that an order of spins or orbitals brings, so the crystal may be unstable against one.", "The values with spin–orbit coupling rest on a further run, with no atom moved. All the others leave it out.", "The hull is built from a list of measured and predicted phases of these elements, in the same method. Most of those were relaxed by a learned potential and then loosely by DFT, which in a few left the potential's cell as it was.", "In our tests the cohesive energies of 22 transition metals missed by 0.4 eV per atom on average, and a compound carries its elements' errors in proportion.", "A label such as Te1 counts that element's sites, in the structure's order.", "Our list of phases has no other structure of this formula, so none was compared.", "Without spin–orbit coupling, a narrow gap in r²SCAN+rVV10 of a compound of Sb, Te, Hg or Tl can be too wide as well as too narrow."], "caution": "Some of these results are doubtful; see the notes after them.", "values": {"formation_energy_eV_per_atom": -0.591, "energy_above_hull_meV_per_atom": 87, "cohesive_energy_eV_per_atom": 3.92, "band_gap_eV": 0.08, "gap_is_direct": false, "least_direct_gap_eV": 0.22, "density_g_per_cm3": 7.6, "volume_Å3_per_atom": 28.62, "magnetic_order": "none", "formation_energy_with_spin_orbit_eV_per_atom": -0.583, "band_gap_with_spin_orbit_eV": 0.06, "least_direct_gap_with_spin_orbit_eV": 0.19, "dimensions_of_bonding": 3, "is_polar": false, "nearest_neighbours_Å": {"Au–Te": 2.72, "Zr–Te": 2.85, "In–Te": 3.27}, "neighbours": {"Au": "4 Te (1 at 2.72, 2 at 2.84 and 1 at 2.93 Å), 2 Au at 2.99 Å and 2 Zr at 3.12 Å [AuTe₄ tetrahedron, angles 93 to 118°]", "In": "7 Te at 3.27 to 3.73 Å [1 more Te at 4.07 Å]", "Zr": "6 Te at 2.85 to 3.00 Å and 2 Au at 3.12 Å [ZrTe₆ octahedron, angles 77 to 110°]", "Te1": "1 Au at 2.72 Å, 2 Zr at 2.92 Å and 2 In at 3.44 Å", "Te2": "3 Zr (2 at 2.97 and 1 at 3.00 Å) and 2 In at 3.27 Å", "Te3": "3 Au (2 at 2.84 and 1 at 2.93 Å), 1 Zr at 2.85 Å and 3 In (2 at 3.40 and 1 at 3.73 Å)"}, "lowest_mixture_of_other_formulas": [{"formula": "ZrTe2", "space_group": "P-3m1", "share_of_atoms": 0.5, "formation_energy_eV_per_atom": -1.057, "structure_is_from": "the Materials Project"}, {"formula": "In7Te10", "space_group": "R32", "share_of_atoms": 0.283, "formation_energy_eV_per_atom": -0.424, "structure_is_from": "the Materials Project"}, {"formula": "Au10In3", "space_group": "P6_3/m", "share_of_atoms": 0.217, "formation_energy_eV_per_atom": -0.137, "structure_is_from": "the Materials Project"}], "energy_above_that_mixture_meV_per_atom": 87}, "structure": {"cell": {"a": 8.551, "b": 4.111, "c": 10.381, "beta": 109.75}, "sites": [["Au", "2e", 0.083, 0.25, 0.1055], ["In", "2e", 0.266, 0.25, 0.7799], ["Zr", "2e", 0.7085, 0.25, 0.6785], ["Te", "2e", 0.0705, 0.25, 0.3634], ["Te", "2e", 0.5556, 0.25, 0.3722], ["Te", "2e", 0.7249, 0.25, 0.957]], "relaxed_in": "r²SCAN+rVV10", "before_relaxation": {"source": "a calculated one from the Alexandria database", "space_group": "P2_1/m", "cell": {"a": 8.604, "b": 4.151, "c": 10.653, "beta": 110.27}, "sites": [["Au", "2e", 0.0843, 0.25, 0.1071], ["In", "2e", 0.2778, 0.25, 0.7828], ["Zr", "2e", 0.7105, 0.25, 0.6798], ["Te", "2e", 0.0688, 0.25, 0.3601], ["Te", "2e", 0.5554, 0.25, 0.3776], ["Te", "2e", 0.7238, 0.25, 0.9522]]}}, "notes_on_the_results": {"notes": ["With a gap as narrow as this crystal's, r²SCAN+rVV10 can put the wrong valley lowest, as it does in Ge.", "Through its 4 Te, Au shares edges with 2 Au, 3 In and 2 Zr, and corners with 2 Au (Au–Te–Au 93°), 5 In and 1 Zr. Through its 7 Te, In shares faces with 2 In and 1 Zr, edges with 3 Au, 2 In and 1 Zr, and corners with 5 Au and 8 Zr. Through its 6 Te, Zr shares a face with 1 In, edges with 2 Au, 1 In and 4 Zr, and corners with 1 Au and 8 In.", "The formation energy is relative to fcc Au, fcc In, ω-Zr (lower in r²SCAN+rVV10 than its usual form) and trigonal Te.", "No moments survive from a start with parallel spins.", "The band gap is indirect, from a point near k = (0.34, 0.04, −0.39) to a point near k = (0.19, 0, 0.1). The least direct gap lies at a point near k = (0.3, 0, −0.35). Here k is in the reciprocal axes of the conventional cell.", "Spin–orbit coupling changes the gap by at most a third, and on average narrows the direct gaps by under a third of the least one, so the bands are taken not to be inverted by it."]}, "run_times": {"relaxation_and_ground_state": ["The learned potential PET-MAD, first guess at the structure, which DFT may not use (12 atoms): 11 s on 4 vCPUs (AMD EPYC).", "r²SCAN+rVV10 single point, 4 runs (12 atoms): from 13 s (36 k-points, light settings) to 25 s (30 k-points, spin-polarised) on 4 vCPUs (AMD EPYC), summing to 73 s.", "r²SCAN+rVV10 single point (12 atoms, 144 k-points): 13 s on 16 vCPUs (AMD EPYC).", "r²SCAN+rVV10 relaxation, 2 runs (12 atoms): 10 s (120 k-points, 2 steps) and 23 s (60 k-points, 10 steps) on 16 vCPUs (AMD EPYC).", "r²SCAN+rVV10 single point with band energies, 3 runs (12 atoms, 60 k-points): from 13 s (bands at 60 k-points) to 20 s (bands at 121 k-points) on 16 vCPUs (AMD EPYC), summing to 47 s.", "r²SCAN+rVV10+SOC single point with band energies, 2 runs (12 atoms, 36 k-points): 20 s (bands at 15 k-points) and 22 s (with a search for the band edges over many further k-points) on 16 vCPUs (AMD EPYC).", "Together these used 42 vCPU-minutes."]}}